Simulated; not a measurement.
{"formula": "Lu6WO12", "space_group": "R-3", "property": "doping limits", "method": {"name": "r²SCAN supercells of the charged native defects, at one k-point, corrected for their size, and set against HSE06's band edges", "program": "VASP 6.6.1, with our DFT code for the band edges and the permittivity, and pydefect 0.10.1 for the correction", "known_error": "Where two crystals' limits differed by 0.75 eV or more, the one with the lower value had reached the higher measured carrier density in 26 of 26 p-type pairs, mostly against three oxides, and 36 of 47 n-type ones, and in wide gaps the limits can be too hopeful by 0.7 eV or more."}, "notes": ["The limits are from vacancies of Lu, W and O; the vacancy of a whole WO₆ ion; interstitial Lu, W and O; the antisites O on Lu, O on W, Lu on O, W on O, W on Lu and Lu on W. Net charges are in brackets, with any spin. With its electrons paired, each is taken at its usual charges, or, if it has none, at growing charges of both signs, up to one that is too great for it, and beyond 4 only as far as its ions' full charges lead. Unpaired electrons are tried where one of those states has a level for them. A listed state needn't be the defect's stable one anywhere in the gap, and at a high charge may include carriers that the host traps beside it. No molecular ion was calculated as an interstitial. The supercell has 76 atoms, and its images lie 9.6 Å apart. There, at one mean-value k-point, away from Γ, VASP relaxed 83 defect structures with PBEsol, and then, with r²SCAN, each defect's best at each charge that it held. A relaxation stops, often at its first step in the second functional, once it is predicted to gain under 4 meV more in the first or 8 meV in the second, and that gain is counted. One that runs out of steps may have up to 50 meV left. The size correction (after Kumagai and Oba) uses a static permittivity of 18 to 27 by axis.", "A limit is the Fermi level at which the first of these native defects costs nothing, and says nothing of whether a dopant dissolves or is shallow.", "The remaining notes are on the crystal's structure and ground state.", "In a wide-gap oxide of Ti, V, Nb, Ta, Mo or W, the gap in r²SCAN is typically 0 to 15% below the measured edge of absorption, by our tests.", "With spin–orbit coupling a gap in r²SCAN is usually too narrow, so it needn't be nearer the real one than the gap without."], "caution": "Some of these results are doubtful; see the notes after them.", "structure": {"cell": {"a": 9.601, "c": 9.118}, "sites": [["Lu", "18f", 0.0395, 0.2535, 0.6422], ["W", "3a", 0, 0, 0], ["O", "18f", 0.0301, 0.2209, 0.3981], ["O", "18f", 0.0338, 0.1836, 0.8852]], "relaxed_in": "r²SCAN", "starting_structure": "a calculated one from the Alexandria database"}, "values": {"host_band_gap_eV": 4.32, "p_type_limit_above_valence_band_eV": 1.29, "n_type_limit_below_conduction_band_eV": 0.58, "growth_for_these_limits": "the best for each doping", "are_only_lower_bounds": true}, "ground_state": {"method": "r²SCAN", "program": "our DFT code", "energy_above_hull_meV_per_atom": 0, "magnetic_order": "none"}, "notes_on_the_results": {"notes": ["Aligned by the mean electrostatic potential, HSE06's valence-band top lies 0.96 eV below r²SCAN's, and its conduction-band bottom 0.40 eV above r²SCAN's, whose gap is 2.96 eV with the supercell's settings. These values leave out spin–orbit coupling, which narrows the ground state's gap by 0.24 eV. HSE06 can make a gap this wide too narrow, and both limits too hopeful. In our tests the limits were up to 0.7 eV too hopeful in main-group oxides and nitrides, and the gaps fell shortest in salts, while those of titanates and a tantalate were about right. The chemical potentials are bounded by the crystal's competing phases, calculated in our DFT code with r²SCAN at 0 K, and by O₂ at 1000 K and 1 bar, with free energies from CODATA and the NIST-JANAF tables. Any lower form of its own formula is ignored.", "p-type limit: 1.29 eV, counted from the valence-band top into the gap. With the Fermi level there, W on Lu (3+) costs nothing. This is in the growth that favours p-type doping most, with chemical potentials, counted from the elements at 0 K, of −8.00 eV for Lu, −7.13 eV for W and −1.10 eV for O, in equilibrium with O₂ gas at 1000 K and 1 bar and solid Lu₂O₃ from the Materials Project.", "In that growth, with the Fermi level at the valence-band top, the formation energies, in the order in which the donors would pin it, are −3.86 eV for W on Lu (3+), −1.92 eV for the O vacancy (2+), −3.89 eV for interstitial W (6+), −0.92 eV for W on Lu (2+, spin 1/2), −2.31 eV for interstitial W (5+, spin 1/2), −3.06 eV for W on O (8+), −1.13 eV for interstitial Lu (3+), −1.95 eV for the WO₆ vacancy (6+), −1.78 eV for W on O (7+, spin 1/2), −0.89 eV for Lu on O (5+), 0.15 eV for W on O (6+), 0.15 eV for the WO₆ vacancy (5+, spin 1/2), 2.23 eV for W on O (5+, spin 1/2), 2.16 eV for Lu on O (4+, spin 1/2), 4.75 eV for W on O (4+), 1.32 eV for the O vacancy (+, spin 1/2), 4.51 eV for Lu on O (3+), 7.12 eV for W on O (3+, spin 1/2), 7.70 eV for Lu on O (2+, spin 1/2), 9.91 eV for W on O (2+, spin 1), 11.59 eV for Lu on O (+) and 12.94 eV for W on O (+, spin 1/2). W on Lu (3+) has 6 O at 1.88 to 2.00 Å, where Lu had 6 O at 2.14 to 2.35 Å.", "n-type limit: 0.58 eV, counted from the conduction-band bottom into the gap. With the Fermi level there, Lu on W (3−) costs nothing. This is in the growth that favours n-type doping most, with chemical potentials, counted from the elements at 0 K, of −4.62 eV for Lu, 0.00 eV for W and −3.38 eV for O, in equilibrium with elemental W and solid Lu₂WO₆ from the Materials Project.", "In that growth, with the Fermi level at the conduction-band bottom, the formation energies, in the order in which the acceptors would pin it, are −1.73 eV for Lu on W (3−), −0.46 eV for interstitial O (2−), 0.40 eV for the Lu vacancy (3−), 0.85 eV for O on Lu (5−), 1.99 eV for the W vacancy (6−), 3.21 eV for O on Lu (4−, spin 1/2), 4.19 eV for the W vacancy (5−, spin 1/2), 2.18 eV for Lu on W (2−, spin 1/2), 4.53 eV for O on Lu (3−), 3.08 eV for the Lu vacancy (2−, spin 1/2), 9.25 eV for O on W (4−), 6.80 eV for O on Lu (2−, spin 1/2), 11.26 eV for O on W (3−, spin 1/2), 13.91 eV for O on W (2−, spin 1), 8.91 eV for O on Lu (−) and 16.42 eV for O on W (−, spin 3/2). Lu on W (3−) has 6 O at 2.19 Å, where W had 6 O at 1.93 Å.", "O on Lu (+), O on W (2+) and O on W (+) are left out, since each doesn't hold that charge here, and takes electrons from the valence band or from distant atoms. O on W (8−), O on W (7−), Lu on O (−), W on O (2−) and W on O (−) are left out, since each doesn't hold that charge here, and gives electrons to the conduction band or to distant atoms. O on W (6−) is left out, since it gave no energy, so a limit may in truth lie deeper in the gap. Whether a defect holds a charge was tested only in PBEsol or r²SCAN, so a state that is left out might be held with the Fermi level between r²SCAN's band edge and HSE06's. A hole or an electron in a wide orbital that is made of a band's own states is taken to move with that band's edge from r²SCAN to HSE06. The formation energies above include that change, which is 0.96 eV for Lu on W (2−, spin 1/2).", "A self-trapped electron in the perfect crystal, which isn't counted here, costs nothing with the Fermi level 0.81 eV below the conduction-band bottom, so by this method it pins the Fermi level there first."]}, "run_times": {"this_property": ["Our DFT code, r²SCAN single point (19 atoms, 54 k-points): 7 s on 4 vCPUs (AMD EPYC 9R45).", "Our DFT code, HSE06 single point with band energies (19 atoms, 3×3×3 k-mesh, bands at 4 k-points): 88 s on 16 vCPUs (AMD EPYC).", "Our DFT code, r²SCAN single point with band energies (19 atoms, 100 k-points, bands at 4 k-points): 15 s on 4 vCPUs (AMD EPYC).", "Our DFT code, r²SCAN DFPT Γ-point phonons, permittivity and Born charges with their ground state (19 atoms, 54 k-points, further k-points of its own for the field's response): 4.3 min on 4 vCPUs (Intel Xeon Platinum 8488C).", "pydefect, finite-size charge corrections, 122 runs: 2 to 4 s each on 4 vCPUs, summing to 4.9 min.", "Its runs, timed or not, include those on the perfect crystal, and any on an element, but not those behind its hull of competing phases."]}}